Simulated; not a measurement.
{"formula": "Rh3Pt3Zn2", "space_group": "Pmmm", "property": "relaxed structure and formation energy", "method": {"name": "r²SCAN", "program": "dft", "known_error": "On alloys and other crystals with few anions or none in our tests, it missed measured formation enthalpies by 0.05 eV per atom and volumes by 1.5% on average. Its competing phases and elements may have used any of our builds. Put on one zero, their energies agreed within 0.13 meV per atom in nine of ten, but about one magnetic run in fifty ended in another state."}, "notes": ["A learned potential took the relaxation's first steps, and DFT finished it. No distortion of lower symmetry was looked for, except any that an order of spins or orbitals brings, so the crystal may be unstable against one.", "The values with spin–orbit coupling rest on a further run, with no atom moved. All the others leave it out.", "The hull is built from a list of measured and predicted phases of these elements, in the same method. Most of those were relaxed by a learned potential and then loosely by DFT, which in a few left the potential's cell as it was.", "In our tests the cohesive energies of 22 transition metals missed by 0.4 eV per atom on average, and a compound carries its elements' errors in proportion.", "The states at the Fermi level are averaged over about 0.1 eV.", "A label such as Rh1 counts that element's sites, in the structure's order.", "The formation energy is relative to fcc Rh, fcc Pt and hcp Zn.", "Our list of phases has no other structure of this formula, so none was compared."], "structure": {"cell": {"a": 3.803, "b": 3.836, "c": 7.798}, "sites": [["Rh", "1a", 0, 0, 0], ["Rh", "2r", 0, 0.5, 0.2466], ["Pt", "1c", 0, 0, 0.5], ["Pt", "1f", 0.5, 0.5, 0], ["Pt", "1h", 0.5, 0.5, 0.5], ["Zn", "2s", 0.5, 0, 0.2472]], "relaxed_in": "r²SCAN", "before_relaxation": {"source": "a calculated one from the Alexandria database", "space_group": "Pmmm", "cell": {"a": 3.837, "b": 3.881, "c": 7.873}, "sites": [["Rh", "1a", 0, 0, 0], ["Rh", "2r", 0, 0.5, 0.2469], ["Pt", "1c", 0, 0, 0.5], ["Pt", "1f", 0.5, 0.5, 0], ["Pt", "1h", 0.5, 0.5, 0.5], ["Zn", "2s", 0.5, 0, 0.2482]]}}, "values": {"formation_energy_eV_per_atom": -0.271, "energy_above_hull_meV_per_atom": 59, "cohesive_energy_eV_per_atom": 4.81, "band_gap_eV": 0.0, "states_at_fermi_level_per_eV_per_atom": 0.7, "unenhanced_sommerfeld_coefficient_mJ_per_K2_per_mol_of_atoms": 1.65, "density_g_per_cm3": 14.96, "volume_Å3_per_atom": 14.22, "magnetic_order": "none", "formation_energy_with_spin_orbit_eV_per_atom": -0.264, "band_gap_with_spin_orbit_eV": 0.0, "states_at_fermi_level_with_spin_orbit_per_eV_per_atom": 0.72, "dimensions_of_bonding": 3, "is_polar": false, "nearest_neighbours_Å": {"Pt–Pt": 2.7, "Rh–Pt": 2.7, "Rh–Zn": 2.7}, "neighbours": {"Rh1": "4 Pt at 2.70 Å, 4 Zn at 2.71 Å and 4 Rh at 2.72 Å [cuboctahedron]", "Rh2": "4 Zn at 2.70 Å, 6 Pt (2 at 2.70, 2 at 2.74 and 2 at 2.75 Å) and 2 Rh at 2.72 Å [cuboctahedron]", "Pt1": "4 Pt at 2.70 Å, 4 Zn at 2.74 Å and 4 Rh at 2.75 Å [cuboctahedron]", "Pt2": "8 Rh at 2.70 Å and 4 Zn at 2.72 Å [cuboctahedron]", "Pt3": "4 Pt at 2.70 Å, 4 Rh at 2.74 Å and 4 Zn at 2.75 Å [cuboctahedron]", "Zn": "6 Rh (4 at 2.70 and 2 at 2.71 Å) and 6 Pt (2 at 2.72, 2 at 2.74 and 2 at 2.75 Å) [cuboctahedron]"}, "shortest_distances_of_other_pairs_Å": {"Zn–Zn": 3.8}, "lowest_mixture_of_other_formulas": [{"formula": "RhPt2Zn", "space_group": "Cmmm", "share_of_atoms": 0.5, "formation_energy_eV_per_atom": -0.345, "structure_is_from": "Alexandria"}, {"formula": "PtZn", "space_group": "P4/mmm", "share_of_atoms": 0.25, "formation_energy_eV_per_atom": -0.632, "structure_is_from": "the Materials Project"}, {"formula": "Rh", "share_of_atoms": 0.25}], "energy_above_that_mixture_meV_per_atom": 59}, "notes_on_the_results": {"notes": ["No lower state came from starting with parallel or opposed spins."]}, "run_times": {"relaxation_and_ground_state": ["The learned potential PET-MAD, first guess at the structure, which DFT may not use (8 atoms): 14 s on 4 vCPUs (AMD EPYC).", "r²SCAN single point, 10 runs (8 atoms): from 8 s (320 k-points, light settings) to 19 s (294 k-points, spin-polarised, light settings) on 4 vCPUs (AMD EPYC), summing to 2.0 min.", "r²SCAN single point, 4 runs (16 atoms, 160 k-points, spin-polarised, light settings): 9 to 29 s each on 16 vCPUs, summing to 80 s.", "r²SCAN relaxation, 2 runs (8 atoms): 8 s (320 k-points, 5 steps) and 10 s (800 k-points, 4 steps) on 16 vCPUs (AMD EPYC).", "r²SCAN single point with band energies (8 atoms, 384 k-points, bands at 304 k-points): 10 s on 16 vCPUs (Intel Xeon).", "r²SCAN single point with density of states (8 atoms, 160 k-points, 1,280-point k-mesh for the density of states): 25 s on 4 vCPUs (AMD EPYC).", "r²SCAN+SOC single point with density of states (8 atoms, 160 k-points, 1,280-point k-mesh for the density of states): 25 s on 16 vCPUs (Intel Xeon).", "Together these used 46 vCPU-minutes."]}}